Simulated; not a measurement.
{"formula": "V3WSe8", "space_group": "Cm", "property": "band gap", "method": {"name": "HSE06, without phonons or spin–orbit coupling", "program": "dft", "known_error": "In our tests on 44 magnetic insulators of 3d metals, HSE06 missed the measured gap, mostly an edge of absorption, by 0.7 eV on average, and was usually too wide."}, "notes": ["Whether the gap is direct is judged in the zone of the magnetic cell, which is twice as large as the crystal's primitive cell and folds its bands.", "HSE06 can open a false gap in a magnetic chalcogenide, pnictide or intermetallic compound of V, Cr, Fe, Co or Ni that is really a metal, or make a real gap far too wide: in one of our tests three times the measured one.", "HSE06 with spin–orbit coupling isn't set up here for magnets.", "Spin–orbit coupling, which is left out, may change this gap.", "The remaining notes are on the crystal's structure and ground state.", "r²SCAN+rVV10 can choose the wrong magnetic order, or give one to a crystal that really has none."], "caution": "The crystal's structure or ground state is in some doubt; see the notes after the results.", "structure": {"cell": {"a": 12.991, "b": 3.32, "c": 11.542, "beta": 98.62}, "sites": [["V", "2a", 0, 0, 0], ["V", "2a", 0.0006, 0, 0.5057], ["V", "2a", 0.5, 0, 0.2512], ["W", "2a", 0.5004, 0, 0.7443], ["Se", "2a", 0.1225, 0, 0.3556], ["Se", "2a", 0.1263, 0, 0.8549], ["Se", "2a", 0.3736, 0, 0.5577], ["Se", "2a", 0.3769, 0, 0.0639], ["Se", "2a", 0.6234, 0, 0.1054], ["Se", "2a", 0.6279, 0, 0.601], ["Se", "2a", 0.8743, 0, 0.8119], ["Se", "2a", 0.878, 0, 0.3147]], "relaxed_in": "r²SCAN+rVV10", "starting_structure": "a guess, made by putting other elements into another crystal's structure, and relaxing or resizing it with learned potentials"}, "values": {"band_gap_eV": 0.7, "gap_type": "indirect", "least_direct_gap_eV": 0.81, "band_gap_with_spin_orbit_eV": null}, "ground_state": {"method": "r²SCAN+rVV10", "program": "dft", "energy_above_hull_meV_per_atom": 21, "band_gap_eV": 0.09, "band_gap_with_spin_orbit_eV": 0.09, "magnetic_order": "antiferromagnetic"}, "notes_on_the_results": {"notes": ["The remaining notes are on the crystal's structure and ground state.", "Calculated moments can open a gap as narrow as this crystal's in one that is really a metal, as r²SCAN's do in TaSe₂, though a real gap may also be wider."]}, "run_times": {"this_property": ["HSE06 single point with band energies, 2 runs (24 atoms, 20 k-points, spin-polarised): 2.1 min (bands at 5 k-points) and 2.2 min (bands at 9 k-points) on 32 vCPUs (AMD EPYC).", "PBEsol+U single point, 7 runs (24 atoms, 10 k-points, spin-polarised): 28 to 41 s each on 4 vCPUs (AMD EPYC), summing to 4.1 min.", "PBEsol+U search for the lowest filling of the orbitals (24 atoms, 10 k-points, spin-polarised, light settings): 1.9 min on 16 vCPUs (AMD EPYC).", "HSE06 single point with band energies, with its SCF unconverged (24 atoms, 20 k-points, bands at 5 k-points, spin-polarised): 2.9 min on 32 vCPUs (AMD EPYC).", "HSE06 single point with band energies (24 atoms, 20 k-points, bands at 5 k-points, spin-polarised): 8.4 min on 32 vCPUs (AMD EPYC).", "Together these used 9.1 vCPU-hours."]}}